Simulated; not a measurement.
{"formula": "CsNdNb2O7", "space_group": "Pmc2_1", "property": "band gap under pressure", "method": {"name": "r²SCAN, from cells of slightly less and more volume with the shape and atoms relaxed, at 0 K", "program": "our DFT code", "known_error": "In our tests of r²SCAN on nine mostly stiff crystals without moments, the gap's dE/d ln V was on average 1.0 eV from the measured one and its dE/dP 7 meV per GPa, though a soft crystal's error per GPa can be many times that; none of those tests used our PAW files with 4f in the core."}, "notes": ["With 4f held in the core, the band edges are those of the other electrons, and the real crystal may have a 4f level between them.", "The remaining notes are on the crystal's structure and ground state.", "Nd is calculated as trivalent, with its 4f electrons held in the core, so their moment and levels are left out. Its PAW file is pslibrary's, regenerated with an added f projector that was set by agreement with VASP.", "The gap in r²SCAN is usually too narrow, but the 4f levels that are left out, above all Pr's and Tb's, can really lie inside a wide gap, and make the real one narrower still."], "structure": {"cell": {"a": 11.315, "b": 5.441, "c": 5.48}, "sites": [["Cs", "2a", 0, 0.2378, 0], ["Nd", "2b", 0.5, 0.2502, 0.0234], ["Nb", "4c", 0.2985, 0.249, 0.4875], ["O", "2b", 0.5, 0.1774, 0.4601], ["O", "4c", 0.1445, 0.2993, 0.4954], ["O", "4c", 0.3098, 0.0531, 0.1742], ["O", "4c", 0.3556, 0.4674, 0.7571]], "relaxed_in": "r²SCAN", "starting_structure": "a measured one from the Crystallography Open Database"}, "values": {"gap_slope_with_pressure_meV_per_GPa": 22.6, "gap_slope_with_log_volume_eV": -1.62, "least_direct_gap_slope_with_log_volume_eV": -2.27, "hydrostatic_bulk_modulus_GPa": 71.4}, "ground_state": {"method": "r²SCAN", "program": "our DFT code", "energy_above_hull_meV_per_atom": 13, "band_gap_eV": 3.01, "magnetic_order_without_4f_moments": "none"}, "notes_on_the_results": {"notes": ["With 2% less and more volume (steps of 0.02 in ln V), and the shape and atoms relaxed, the pressure changes by +1.51 and −1.34 GPa, which is a bulk modulus of 71.4 GPa. Each 1% of volume changes a by 0.59%, b by 0.18% and c by 0.23%.", "The r²SCAN gap changes by +34 meV when squeezed and by −30 meV when stretched, so dE/d ln V is −1.62 eV and dE/dP is 22.6 meV per GPa.", "The least direct gap changes by +44 meV when squeezed and by −47 meV when stretched, so its dE/d ln V is −2.27 eV and its dE/dP is 31.8 meV per GPa."]}, "run_times": {"this_property": ["Our DFT code, r²SCAN relaxation in a fixed cell, 6 runs (22 atoms, 144 k-points): from 30 s (4 steps) to 52 s (6 steps) on 16 vCPUs (AMD EPYC), summing to 4.2 min.", "Our DFT code, r²SCAN single point with band energies (22 atoms, 36 k-points, bands at 23 k-points): 21 s on 4 vCPUs (AMD EPYC).", "Our DFT code, r²SCAN single point with band energies, 2 runs (22 atoms): 10 s (36 k-points, bands at 23 k-points) and 11 s (24 k-points, bands at 34 k-points) on 16 vCPUs (AMD EPYC).", "Together these used 75 vCPU-minutes."]}}